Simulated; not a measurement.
{"material": "amorphous In₅₀Hf₃₀Ga₂₀ oxide", "nominal_atomic_percent": {"Ga": 7.55, "Hf": 11.32, "In": 18.87, "O": 62.26}, "how_its_cells_were_made": "The learned potential PET-MAD-S 1.6 cooled 6 melts of about 98 atoms (starting temperature 3800 to 4500 K) at 87 to 250 K/ps, with its pressure corrected to DFT's, to 45% of their starting temperature, and then to 300 K in a few ps. VASP, in r²SCAN+rVV10 without spin, then relaxed each glass's atoms and volume at 0 K. Springs kept the hot anions from pairing. So fast a quench leaves more disorder than a real glass has, and the composition may really crystallise or unmix.", "cell": "Number 4 of 6. One cell's values scatter about the glass's.", "atoms_in_the_cell": {"Ga": 8, "Hf": 11, "In": 18, "O": 61}, "structure": {"method": "A learned potential's quench, last relaxed in r²SCAN+rVV10 by our DFT code.", "cubic_cell_side_angstrom": 10.959, "positions_angstrom": {"Ga": [[6.22, 8.28, 0.65], [3.66, 4.73, 3.24], [2.91, 1.46, 0.68], [9.22, 8.98, 9.07], [6.76, 0.62, 4.84], [8.76, 9.4, 6.2], [5.72, 1.31, 8.14], [2.07, 3.79, 10.59]], "Hf": [[5.11, 4.34, 10.08], [2.31, 1.91, 7.79], [4.17, 9.57, 6.37], [7.71, 3.75, 5.28], [0.94, 7.08, 6.28], [9.62, 10.9, 3.66], [8.76, 2.79, 2.31], [0.77, 6.74, 9.43], [4.05, 7.31, 8.88], [9.32, 7.08, 4.27], [4.22, 1.91, 5.02]], "In": [[10.85, 1.69, 0.18], [4.66, 10.44, 10.02], [1.1, 10.81, 5.8], [8.42, 6.02, 10.27], [9.45, 8.1, 1.28], [1.64, 9.84, 9.41], [1.35, 8.68, 3.61], [4.73, 9.73, 2.7], [0.04, 3.78, 5.38], [3.19, 7.01, 1.19], [8.58, 6.09, 7.26], [0.3, 4.89, 1.94], [6.58, 5.68, 2.17], [7.76, 0.19, 0.24], [9.91, 1.23, 7.5], [3.59, 5.04, 6.55], [5.99, 7.07, 5.27], [8.06, 3.06, 9.88]], "O": [[6.19, 2.95, 8.84], [10.0, 0.12, 5.69], [0.57, 6.92, 4.25], [0.74, 10.67, 3.74], [3.26, 3.04, 3.83], [7.58, 4.09, 3.25], [1.0, 0.25, 7.93], [7.93, 7.72, 5.99], [7.87, 10.12, 4.7], [0.87, 2.14, 6.31], [1.58, 5.14, 5.9], [10.71, 6.28, 7.74], [9.11, 2.87, 6.41], [9.86, 3.61, 0.71], [4.41, 5.64, 4.73], [1.31, 5.37, 10.88], [6.18, 2.43, 5.41], [1.56, 0.45, 10.74], [4.12, 0.17, 0.97], [4.92, 8.9, 4.67], [8.79, 4.64, 8.81], [9.7, 0.84, 1.8], [4.89, 7.75, 7.04], [9.46, 1.51, 9.56], [2.23, 5.62, 2.44], [2.3, 6.79, 7.89], [5.1, 7.63, 1.94], [8.25, 1.56, 3.89], [6.5, 0.26, 9.5], [3.49, 9.41, 8.41], [8.16, 7.51, 8.82], [3.69, 2.97, 6.73], [2.16, 8.85, 5.79], [0.09, 8.64, 8.86], [9.76, 6.28, 2.41], [3.92, 1.06, 8.75], [6.88, 4.74, 10.94], [7.54, 2.15, 0.77], [6.57, 9.91, 1.43], [2.77, 8.85, 2.22], [1.56, 2.71, 1.1], [5.33, 8.48, 10.05], [8.79, 10.26, 7.83], [4.84, 4.71, 1.86], [9.11, 9.62, 10.81], [2.32, 7.93, 10.29], [10.23, 6.93, 10.74], [10.29, 8.34, 5.82], [1.43, 3.09, 9.05], [3.75, 3.0, 10.71], [3.11, 0.45, 5.92], [5.69, 0.17, 6.62], [4.17, 6.07, 10.56], [7.36, 6.86, 3.67], [6.87, 5.2, 6.25], [9.45, 5.33, 5.33], [9.73, 8.94, 3.11], [7.61, 7.15, 0.87], [4.61, 5.31, 8.33], [5.19, 0.55, 3.8], [10.49, 3.44, 3.36]]}}, "density": {"method": "The volume that VASP's r²SCAN+rVV10 gave after the learned potential's quench.", "known_error": "It was 4% from the measured density (root mean square) in 45 oxide glasses and dense films.", "g_per_cm3": 7.02}, "thermal_conductivity": {"method": "Calculated by the harmonic theory of Allen and Feldman, in r²SCAN+rVV10 without spin, by our plane-wave PAW DFT code. That relaxed the cell's atoms again at its volume, to 0.003 eV/Å, and found its force constants by perturbation theory, at 500 eV and Γ. They were interpolated to 4×4×4 wavevectors, with the long-ranged forces of the Born charges. A mode's diffusivity sums its couplings to the others by the heat flux, and we gave that sum's delta function a Gaussian's standard deviation of 1 meV, which is four spacings of the lower half of the modes. The modes have Bose–Einstein statistics, and the structure is frozen at every temperature. Anharmonicity, the long free paths of sound waves, any electrons' heat and a film's interfaces are left out.", "known_error": "It usually reads low, and it failed its check on films. For about 55 bulk oxide glasses at room temperature, it gave a median 0.8 of the measured value, and 0.65 to 1.1 for eight in ten. About a quarter of those were measured as diffusivities, which we multiplied by our own heat capacities. For 19 oxide and nitride films the median was 0.8 too, but that range was 0.5 to 1.6, and it predicted the changes between one laboratory's films no better than assuming none. In–Zn and In–Ga–Zn oxides read 0.45 to 0.75, and no oxide of Hf or Zr could be checked. Other temperatures are nearly unchecked, and the cold values can be much lower still, as Si₃N₄'s was at 100 K.", "cautions": ["Some of these results are doubtful; see the notes after them."], "at_300_k_w_per_m_k": 0.693, "along_x_y_and_z_at_300_k_w_per_m_k": [0.676, 0.714, 0.69], "by_temperature_w_per_m_k": {"100 K": 0.386, "150 K": 0.503, "200 K": 0.588, "250 K": 0.649, "300 K": 0.693, "400 K": 0.748, "500 K": 0.778, "600 K": 0.796}, "notes_on_the_results": {"cautions": ["In this cell, some interpolated modes away from Γ are imaginary, and are left out."]}}, "dielectric_response": {"method": "Perturbation theory in r²SCAN+rVV10 by our DFT code, on a shifted 2×2×2 mesh, with the ions' part from the harmonic modes at Γ. One soft mode can dominate that part in a cell.", "known_error": "These weren't themselves checked against measurements. In 356 oxide cells both constants were a median 2% above those of a method in VASP, whose static constant erred by about 25% against measured oxides. That one was 1.6 to 1.8 times too high for five of nine films with much La or Zr, and only 0.4 to 0.6 of the four highest measured constants, those of Nb₂O₅, SrTa₂O₆, LaLuO₃ and a bismuth borate.", "electronic_dielectric_constant": 4.03, "static_dielectric_constant": 15.6, "mean_born_charges_e": {"Ga": 2.88, "Hf": 4.71, "In": 3.28, "O": -2.2}}, "notes_on_the_results": {"remarks": ["1 of the 6 melts showed Bragg peaks at first, and ended amorphous only when cooled again, faster."]}, "run_times": ["r²SCAN+rVV10 relaxation, perturbation theory with a field and Allen–Feldman sums in our DFT code (98 atoms): 711 s on 16 vCPUs (AMD EPYC)."]}